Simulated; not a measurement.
{"formula": "SrYMg2Au4", "space_group": "R-3m", "property": "orbital make-up of the electronic states", "method": {"name": "r²SCAN, with Löwdin's projections of the states", "program": "our DFT code", "known_error": "In our tests on 61 crystals, our DFT code and VASP agreed within 0.05 eV on a centre and 1 point on a share nine times in ten, but another choice of orbitals often changes a share by 10 to 60% of itself, and typically moves a centre by 0.1 eV, or by 0.3 for an early metal's d and 0.7 for a metal's p."}, "notes": ["Our DFT code projects the states on free atoms' orbitals, made orthogonal by Löwdin's method, and our own script averages over energy, so counts and shares are approximate.", "A shell's centre is the mean energy of the middle 80% of its filled states, over all its element's atoms, and its marks are the means around their 10% and 90% points. Its count includes its share of the bonds, so a formally empty shell has one too.", "Energies are from the Fermi level, and states are counted down to −12 eV, or −17 for Y 4d. A shell may have gaps between its marks, so its centre is a mean and needn't be a level. Weight in a distant band can pull a mark far out, and the centre too.", "Densities of states are of both spins, and are converged to about 5%, except beside narrow peaks and in dips. Those at the Fermi level are averaged over about 0.1 eV, so beside a steep edge they take in its tail.", "The empty d shell of Sr is projected on for the shares, and not for the counts.", "The d shells of Sr and Y are wide enough to take in part of the neighbours' states, so their weight in the filled states and at the Fermi level can be too high.", "These states are calculated without spin–orbit coupling, which would split Au 5d."], "caution": "Some of these results are doubtful; see the notes after them.", "structure": {"cell": {"a": 4.674, "c": 28.902}, "sites": [["Sr", "3a", 0, 0, 0], ["Y", "3b", 0, 0, 0.5], ["Mg", "6c", 0, 0, 0.2432], ["Au", "6c", 0, 0, 0.1147], ["Au", "6c", 0, 0, 0.3989]], "relaxed_in": "r²SCAN", "starting_structure": "a calculated one from the Alexandria database"}, "values": {"filled_shells": {"Y 4d": {"electrons_per_atom": 2.4, "centre_eV": -2.74, "lower_mark_eV": -6.0, "upper_mark_eV": -0.2}, "Au 5d": {"electrons_per_atom": 9.8, "centre_eV": -4.93, "lower_mark_eV": -5.9, "upper_mark_eV": -3.9}}, "states_at_the_fermi_level_per_eV_per_atom": 0.5, "mean_states_per_eV_per_atom_in_ranges_from_the_fermi_level": {"−1.5 to 0 eV": 0.33, "−0.3 to 0 eV": 0.5, "0 to 0.3 eV": 0.54, "0 to 1.5 eV": 0.5}, "shares_at_the_fermi_level_percent": {"Y 4d": 24, "Sr 4d": 16, "Au 5d": 5, "the rest": 54}, "states_at_the_fermi_level_per_eV_per_atom_of_its_element": {"Sr 4d": 0.66, "Y 4d": 0.97, "Au 5d": 0.05}}, "ground_state": {"method": "r²SCAN", "program": "our DFT code", "energy_above_hull_meV_per_atom": 42, "magnetic_order": "none"}, "notes_on_the_results": {"notes": ["Within 1.5 eV of the Fermi level the density of states, per eV and atom and averaged over about 0.1 eV, is highest (0.56) at +0.25 eV. Within 1.5 eV of the Fermi level it is lowest (0.21) at −1.10 eV.", "The rest of the states lies in shells that aren't named, such as most elements' outer s, or in no orbital, as between the atoms. At the Fermi level it is so large that the named shells are a poor description. Most metals' empty p shells aren't projected on, so their neighbours' counts and shares take in part of that weight."]}, "run_times": {"this_property": ["Our DFT code, r²SCAN single point with density of states, 2 runs (8 atoms, 9×9×9 k-mesh, 16×16×16 k-mesh for the density of states): 15 to 39 s each on 16 vCPUs.", "Of these, the runs added for the analysis of the shells (methods run: r²SCAN) used 4.0 vCPU-minutes.", "Of these, the runs added for the analysis of the Fermi level (methods run: r²SCAN) used 10 vCPU-minutes.", "A calculation may also rest on runs that weren't added for it."]}}